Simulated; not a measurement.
{"formula": "SrSnGe", "space_group": "P6_3/mmc", "property": "optical response and colour of a metal", "method": {"name": "r²SCAN", "program": "dft", "known_error": "In our tests on 21 metals, its reflectance near 633 nm missed the measured one by 4 percentage points in the median, but by 19 to 28 in copper, TiN and AuAl₂, and in an earlier test by 38 in VN."}, "notes": ["The spectrum is that of independent particles, without local fields or spin–orbit coupling. The free electrons' damping isn't calculated, but taken as 0.1 eV. The transitions between bands are smeared by 0.1 eV, and their lifetimes, which would smooth peaks and dips, are left out.", "A reflectance is a flat surface's at normal incidence, and the colour is that of its mirror reflection in daylight. They and ε are means over polarisations. The film is free-standing and has that mean ε, and the sunlight is AM1.5G. The sphere is far smaller than the wavelength, and a value for a range is a mean over photon energy.", "The lowest plasmon is taken as the first energy at which ε₁ rises through zero with an ε₂ under 2, or under 5 if that zero is sharp. The strongest peak of energy loss can lie far higher. Over 8 eV ε₁ often grazes zero, so the plasmon can be many eV wide, and another zero could have counted. Its energy hasn't been tested against measurement."], "caution": "The crystal's structure or ground state is in some doubt; see the notes after the results.", "values": {"unscreened_plasma_energy_of_free_electrons_eV": 1.65, "polarisation_of_plasmon_and_onset": "none, as they are those of the mean ε", "lowest_plasmon_eV": 12.85, "interband_onset_eV": null, "reflectance_percent": {"450 nm": 50, "550 nm": 46, "633 nm": 47, "650 nm": 46}, "permittivity_at_633_nm": {"ε1": 17, "ε2": 18}, "interband_ε2": {"0.5 eV": 6.6, "0.75 eV": 7.9, "1 eV": 9.5, "1.25 eV": 9.5, "1.5 eV": 12, "2 eV": 19, "3 eV": 21, "5 eV": 6.9}, "colour_CIELAB": {"L*": 74, "a*": 2, "b*": -3, "C*": 4}, "sunlight_absorbed_by_an_opaque_piece_percent": 55, "daylight_through_a_10_nm_film_percent": 22, "width_of_hyperbolic_range_eV": 0.0, "absorption_of_a_small_sphere_in_water_um2_per_um3": {"400 to 700 nm": 8.8, "700 to 1350 nm": 2.8}, "mean_interband_ε2_from_800_to_2500_nm": 9.2}, "structure": {"cell": {"a": 4.331, "c": 21.753}, "sites": [["Sr", "2a", 0, 0, 0], ["Sr", "2b", 0, 0, 0.25], ["Sn", "4f", "1/3", "2/3", 0.1432], ["Ge", "4f", "1/3", "2/3", 0.5914]], "relaxed_in": "r²SCAN", "starting_structure": "a calculated one from the Alexandria database"}, "ground_state": {"method": "r²SCAN", "program": "dft", "energy_above_hull_meV_per_atom": 49, "magnetic_order": "none"}, "notes_on_the_results": {"notes": ["The free electrons' plasma energy is 1.65 eV (1.6 across c and 1.7 along c). The mean ε₁ first rises through zero at 0.31 eV, but with an ε₂ of 11 that is too damped to count as a plasmon. The lowest zero that is sharp, or has little loss, is the plasmon at 12.85 eV.", "Up to 8 eV, the mean ε₂ of the transitions between bands has a local peak of 23 at 3.4 eV. It is already over 1 at 0.3 eV, the lowest energy that is looked at, so no onset is given. A clear window, in which it stays under 1 just above the plasmon, is looked for only where the plasmon lies under 5 eV.", "At 633 nm, depending on the polarisation, it reflects 50% across c and 40% along c, a contrast of 10 points.", "The absorption of a small sphere of it in water has no strong, clear peak between 0.5 and 5 eV, but rises to 73 μm² per μm³ by 5 eV. The sphere's plasmon needs ε₁ near −3.5 and a small ε₂.", "From 3.32 eV to 3.80 eV, ε₁ is negative for one polarisation and positive for another. But to count as hyperbolic it has to be larger in size than ε₂ in both, and no such range is 0.05 eV wide. Within that stretch it comes nearest at 3.51 eV, where ε is −7.0 + 25i across c and 4.5 + 16i along c.", "The remaining notes are on the crystal's structure and ground state.", "Another structure of this formula, one built by analogy with a form of BaSnGe, in space group P3m1, lies 45 meV per atom below the crystal."]}, "run_times": {"this_property": ["r²SCAN single point with independent-particle optics (12 atoms, 200 k-points, 193 bands, k·p interpolation between the k-points): 2.8 min on 4 vCPUs (Intel Xeon)."]}}